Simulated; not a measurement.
{"formula": "Na5Zr2F13", "space_group": "C2/m", "property": "quasiparticle band gap", "method": {"name": "G₀W₀ from r²SCAN, without phonons or spin–orbit coupling, but for the values that name the coupling", "program": "dft", "known_error": "We have no test on such halides, and in our tests on 47 oxides of early transition metals G₀W₀ from r²SCAN was 0.3 eV wider than the measured band gaps on average, and 1.2 above the edges of absorption."}, "notes": ["For the gap with spin–orbit coupling, each band edge is moved as the coupling moves it in r²SCAN.", "Excitons absorb light below this gap: in our calculations on halides by 0.1 eV in a network with a narrow gap, as in PbI₂, and by 0.5 to 2.3 eV where the gap is wide or the complexes are separate, as in NaCl, LiF and Cs₂TiBr₆.", "The DFT code gives the quasiparticle levels, and our own scripts extrapolate them in plane waves and k-points and interpolate them onto a denser mesh of k-points.", "Coordinates of k are in the reciprocal axes of the conventional cell."], "caution": "The crystal's structure or ground state is in some doubt; see the notes after the results.", "values": {"band_gap_eV": 11.31, "gap_type": "indirect, but nearly direct", "valence_top_at": "zone-boundary point k = (1, 0, −0.5)", "conduction_bottom_at": "Γ", "least_direct_gap_eV": 11.33, "least_direct_gap_at": "Γ", "numerical_error_eV": 0.13, "quasiparticle_weight_at_valence_top": 0.8, "quasiparticle_weight_at_conduction_bottom": 0.85, "gap_between_the_same_states_in_r²SCAN_eV": 7.04, "gap_between_the_same_states_with_bare_exchange_eV": 20.3, "band_gap_with_spin_orbit_eV": 11.31, "least_direct_gap_with_spin_orbit_eV": 11.33}, "structure": {"cell": {"a": 11.559, "b": 5.485, "c": 8.403, "beta": 97.22}, "sites": [["Na", "2a", 0, 0, 0], ["Na", "4i", 0.1642, 0, 0.4278], ["Na", "4i", 0.2778, 0, 0.8454], ["Zr", "4i", 0.4266, 0, 0.255], ["F", "2d", 0, 0.5, 0.5], ["F", "8j", 0.0623, 0.261, 0.249], ["F", "8j", 0.134, 0.2729, 0.9312], ["F", "8j", 0.1821, 0.2616, 0.6431]], "relaxed_in": "r²SCAN", "starting_structure": "a calculated one from the Materials Project"}, "ground_state": {"method": "r²SCAN", "program": "dft", "energy_above_hull_meV_per_atom": 0, "band_gap_eV": 7.04, "magnetic_order": "none"}, "notes_on_the_results": {"notes": ["Other k-points, in another valley or along a flat band, lie so near an edge in energy that whether the gap is direct is too close to tell. Taken at face value, the valence band is 0.01 eV lower at Γ than at the zone-boundary point k = (1, 0, −0.5), and the conduction band is 0.02 eV higher at the zone-boundary point k = (1, 0, 0) than at Γ.", "On 30 k-points, with the screening and the empty bands cut off at 100 eV, G₀W₀'s gap is an unconverged 10.96 eV. Extrapolating the mesh, from 9 and 30 points, changes that by −0.01 eV. Extrapolating the basis, by runs with harder PAW files and cutoffs of up to 260 eV on a coarser mesh, and by a remainder that is fitted to higher cutoffs in small cells, changes it by +0.36 eV. An edge lies between the mesh's points, where the correction is interpolated. The numerical error is about ±0.13 eV, mostly from the basis.", "Leaving out phonons usually makes so wide a gap wider than the real one, but G₀W₀ itself can fall short here, and the two errors then partly cancel: against measured gaps with the phonons' narrowing removed, G₀W₀ from r²SCAN was 0.3 eV too narrow in MgO and 0.9 in LiF.", "Spin–orbit coupling changes r²SCAN's gap by under 0.02 eV.", "The remaining notes are on the crystal's structure and ground state.", "Learned potentials relaxed some other structures of this formula and put them higher, and DFT didn't calculate them, so one may still be lower."]}, "run_times": {"this_property": ["G₀W₀@r²SCAN quasiparticle energies with their ground state, 4 runs (20 atoms): from 14 s (3 k-points, 680 bands, 100 eV screening cutoff) to 86 s (3 k-points, 1,352 bands, 165 eV screening cutoff) on 4 vCPUs (Intel Xeon), summing to 2.5 min.", "G₀W₀@r²SCAN quasiparticle energies with their ground state, 2 runs (20 atoms): 43 s (3 k-points, 2,596 bands, 260 eV screening cutoff) and 87 s (30 k-points, 680 bands, 100 eV screening cutoff) on 16 vCPUs (Intel Xeon).", "r²SCAN single point with band energies, 2 runs (20 atoms, 36 k-points): 14 s (bands at 1 k-point) and 18 s (bands at 8 k-points) on 4 vCPUs (Intel Xeon).", "r²SCAN+SOC single point with band energies (20 atoms, 36 k-points, with a search for the band edges over many further k-points): 28 s on 16 vCPUs (Intel Xeon).", "Together these used 54 vCPU-minutes."]}}